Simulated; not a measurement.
{"material": "amorphous Zr₆₃Ti₃₇", "nominal_atomic_percent": {"Ti": 37.0, "Zr": 63.0}, "how_its_cells_were_made": "The learned potential PET-MAD-S 1.6 cooled 6 melts of about 100 atoms (starting temperature 1600 to 1800 K) at 39 to 130 K/ps, with its pressure corrected to DFT's, to 45% of their starting temperature, and then to 300 K in a few ps. VASP, in r²SCAN at one k-point, without spin, then relaxed each glass's atoms and volume at 0 K. So fast a quench leaves more disorder than a real glass has, and the composition may really crystallise or unmix.", "cell": "Number 1 of 5. One cell's values scatter about the glass's.", "atoms_in_the_cell": {"Ti": 37, "Zr": 63}, "structure": {"method": "A learned potential's quench, relaxed in r²SCAN by VASP.", "cubic_cell_side_angstrom": 12.82, "positions_angstrom": {"Ti": [[11.5, 8.0, 8.02], [6.11, 4.25, 10.7], [1.4, 4.56, 10.24], [10.73, 6.86, 0.21], [7.76, 6.52, 5.65], [8.02, 12.51, 9.28], [8.0, 9.89, 10.86], [9.47, 1.98, 9.49], [1.36, 2.37, 12.17], [11.86, 1.17, 5.0], [5.83, 4.94, 7.71], [5.99, 12.81, 6.42], [3.7, 4.43, 12.18], [1.25, 2.71, 7.55], [3.48, 0.87, 7.24], [12.57, 7.47, 5.04], [2.16, 6.37, 12.67], [12.44, 5.9, 2.49], [4.64, 5.83, 1.85], [8.78, 9.83, 3.68], [6.32, 11.86, 11.64], [8.36, 11.1, 6.09], [9.48, 12.58, 3.89], [4.31, 8.59, 3.88], [4.98, 2.81, 5.98], [0.96, 10.76, 1.25], [1.77, 8.26, 8.74], [1.07, 12.81, 6.73], [5.04, 6.89, 12.31], [9.91, 8.65, 5.73], [0.34, 8.1, 1.12], [9.91, 12.24, 11.07], [4.84, 0.21, 9.66], [11.05, 11.33, 5.69], [1.61, 9.23, 3.71], [9.92, 8.03, 10.63], [7.73, 3.66, 6.16]], "Zr": [[6.57, 3.81, 0.66], [9.04, 1.9, 1.9], [2.64, 7.84, 6.09], [4.38, 1.9, 12.13], [7.07, 1.51, 4.15], [5.07, 5.8, 4.97], [11.16, 3.09, 7.17], [9.85, 7.04, 3.22], [10.04, 4.5, 1.62], [1.92, 0.77, 9.62], [3.3, 8.41, 1.35], [1.9, 3.98, 1.8], [3.05, 10.87, 8.74], [8.39, 8.03, 8.09], [7.14, 6.94, 10.46], [0.16, 12.59, 11.73], [0.89, 12.1, 3.95], [12.8, 7.32, 10.76], [3.61, 11.21, 2.13], [12.26, 2.59, 10.02], [9.07, 0.94, 6.64], [7.36, 4.63, 3.42], [12.81, 4.41, 4.84], [4.61, 3.2, 2.96], [8.46, 4.79, 8.55], [6.27, 10.64, 8.34], [0.5, 9.95, 6.6], [6.61, 2.17, 8.47], [0.1, 10.46, 9.54], [3.65, 10.78, 5.74], [9.9, 3.33, 4.4], [2.28, 6.31, 3.56], [1.92, 2.27, 4.72], [8.41, 12.01, 0.94], [6.36, 11.22, 3.65], [11.55, 10.02, 12.21], [6.07, 9.63, 0.68], [2.15, 0.86, 1.64], [9.17, 9.24, 0.83], [10.44, 5.88, 6.13], [6.49, 9.1, 5.72], [12.44, 4.64, 12.52], [10.81, 1.87, 12.44], [0.43, 5.78, 7.64], [5.83, 0.51, 1.42], [11.02, 5.41, 9.54], [3.79, 3.13, 9.27], [11.54, 9.55, 3.01], [11.46, 0.17, 8.42], [2.02, 9.18, 11.59], [6.76, 7.63, 2.93], [4.2, 0.52, 4.25], [10.0, 10.42, 8.63], [9.08, 4.42, 11.58], [7.62, 1.58, 11.62], [12.29, 2.37, 2.27], [3.59, 6.27, 9.92], [3.01, 4.88, 6.86], [11.37, 12.27, 1.7], [4.94, 9.4, 10.7], [5.15, 7.8, 7.98], [7.86, 6.63, 0.48], [3.3, 11.88, 11.93]]}}, "density": {"method": "The volume that VASP's r²SCAN gave after the learned potential's quench.", "known_error": "Against 31 measured amorphous metals it was 3% high on average, and its root-mean-square error in a change was 9%.", "g_per_cm3": 5.93}, "resistivity": {"method": "Calculated by the Kubo–Greenwood formula, in r²SCAN without spin, by our plane-wave PAW DFT code, at 500 eV on a shifted 3×3×3 mesh. The formula's delta function is broadened to a half-width of 0.1 eV at 1/e of its height. The conductivity is averaged over the axes. The structure is VASP's relaxed one, with no thermal motion, so the temperature enters only by the Fermi function. Spin–orbit coupling, localisation beyond the cell, and a real sample's impurities, voids and surfaces are left out.", "known_error": "It narrowly missed our bar on 93 measured amorphous metals with under 40% of Mn, Fe and Co. It was about 10% low on average, and the root-mean-square error of the logarithm was 26% (32% among films), against 53% for one constant. By a split made afterwards, the 71 that are based on transition metals give 21% against 28%, with 83% of clearly different pairs in the right order, where our bar is 85%. All ten that measure over 300 µΩ cm came out at 0.4 to 0.7 of that. Only one of the 93 held nitrogen, and none was a boride or phosphide of an early transition metal.", "cautions": ["Some of these results are doubtful; see the notes after them."], "at_300_k_microohm_cm": 163.0, "at_other_broadenings_microohm_cm": {"0.05 eV": 167.0, "0.2 eV": 154.0, "0.4 eV": 143.0}, "notes_on_the_results": {"cautions": ["In this cell, Bragg reflections are stronger than in most of our glasses, and such partial order can lower the resistivity.", "Among the checked alloys that were calculated at 100 to 200 µΩ cm, one constant did as well as this method (22%), so a small difference from another such alloy may not be real."]}}, "density_of_states": {"method": "Our sums over the same levels, in r²SCAN without spin, by our plane-wave PAW DFT code, each broadened by exp(−x²/s²) with s = 0.15 eV, and counting both spins.", "known_error": "It wasn't checked against measurements. A measured Sommerfeld coefficient is larger than the bare one, by the electrons' coupling to vibrations and spins.", "at_the_fermi_level_per_ev_and_atom": 1.2}, "run_times": ["r²SCAN ground state and Kubo–Greenwood sums in our DFT code (100 atoms): 407 s on 16 vCPUs (AMD EPYC)."]}